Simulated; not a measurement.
{"formula": "MoO3", "space_group": "Pnma", "property": "the electronic and static permittivities, Born charges and optical vibrations at Γ", "method": {"name": "the dielectric response, starting from the crystal as relaxed in B3LYP", "program": "our DFT code", "run_in": "B3LYP", "by_quantity": ["birefringence: B3LYP, of the electrons alone, at long wavelengths; in size", "refractive index: B3LYP, of the electrons alone, at long wavelengths"], "in_general": "Perturbation theory gives the electronic permittivity and, except in most magnets, the Born charges. Where it can't take the ground state's functional, another stands in. Harmonic vibrations give the ions' part. Against measurements, r²SCAN's electronic permittivity was typically 5% off (HSE06's 2%), at worst 31% high or 66% low, and the top frequency 3%. Across 120 crystals, r²SCAN's static permittivity was typically 4% off below 20, and 21% above. Our DFT code gives the electrons' response and force constants. A repeat uses VASP. Our own scripts take slopes where runs give only forces or Berry phases, impose symmetry and sum rules, find the modes, and apply Gonze and Lee's formulas.", "caveats": ["Our DFT code calculated the response to a field and the vibrations at Γ by perturbation theory in B3LYP, for the relaxed crystal. The force constants come from a coarser k-mesh than usual, and are corrected by the change that r²SCAN shows between the two. The field's k-mesh was a little too coarse. So the response is corrected by two thirds of the change that r²SCAN shows from that mesh to a converged one, since HSE06's electronic permittivity changed by about that share in our tests."]}, "caution": "Some of these results are doubtful; see the notes after them.", "structure": {"cell": {"a": 16.736, "b": 3.671, "c": 3.94}, "sites": [["Mo", "4c", 0.0901, 0.25, 0.0746], ["O", "4c", 0.0776, 0.25, 0.513], ["O", "4c", 0.1888, 0.25, 0.0318], ["O", "4c", 0.4431, 0.25, 0.4978]], "relaxed_in": "B3LYP", "starting_structure": "a measured one from the Crystallography Open Database"}, "values": {"electronic_permittivity": 3.85, "static_permittivity": 11.5, "refractive_index": 1.961, "birefringence": 0.389, "lowest_optical_vibration_at_Γ_in_cm⁻¹": 12, "highest_vibration_at_Γ_without_the_longitudinal_shift_in_cm⁻¹": 1074, "highest_vibration_at_Γ_with_the_longitudinal_shift_in_cm⁻¹": 1074}, "notes_on_the_results": {"notes": ["Our DFT code calculated the response to a field and the vibrations at Γ by perturbation theory in B3LYP, for the relaxed crystal. The force constants come from a coarser k-mesh than usual, and are corrected by the change that r²SCAN shows between the two. The field's k-mesh was a little too coarse. So the response is corrected by two thirds of the change that r²SCAN shows from that mesh to a converged one, since HSE06's electronic permittivity changed by about that share in our tests. Uncorrected, its mean is 3.80.", "Electronic permittivity ε∞, with the ions held: 2.99 along a, 4.48 along b and 4.07 along c, with a mean of 3.85. Well below the gap and above the vibrations, the mean gives a refractive index of 1.961, and the birefringence is 0.389. Light that passes straight through the layers has indices of 2.017 and 2.117, which differ by 0.100.", "Born charges in e, as means over directions: Mo +5.86 (principal values +3.68, +6.50 and +7.42), O1 −2.11 (principal values −4.70, −1.13 and −0.49), O2 −1.02 (principal values −1.99, −0.54 and −0.53), O3 −2.74 (principal values −5.76, −1.49 and −0.97).", "Static permittivity, with the ions free and the cell held: 4.03 along a, 22.3 along b and 8.13 along c, with a mean of 11.5. For a field straight across the layers it is 4.03. Of the 7.63 that the ions add to the mean, 3.30 comes from the vibration at 274 cm⁻¹ (kinetic energy 70% O and 30% Mo), 1.65 from that at 527 cm⁻¹ (97% O) and 0.97 from that at 191 cm⁻¹ (100% O). The polar vibrations' mean frequency, weighted by what each adds and taken over inverse squares, is 301 cm⁻¹. That leaves out those under 191 cm⁻¹, which together add only 0.01.", "Optical vibrations at Γ, without the longitudinal shift, run from 12 to 1074 cm⁻¹, and number 45. The lowest one's kinetic energy is 67% Mo and 33% O, and the highest one's 85% O and 15% Mo. With the field that a long polar wave brings, the highest frequency in any direction is 1074 cm⁻¹.", "The lowest frequency is too near zero to tell whether the crystal would distort, since for such a vibration a real one under 20 cm⁻¹ can't be told from an imaginary one."], "on_the_method": {"caveats": ["The lowest frequency is too near zero to tell whether the crystal would distort, since for such a vibration a real one under 20 cm⁻¹ can't be told from an imaginary one."]}}, "run_times": {"this_calculation": ["Our DFT code, B3LYP DFPT Γ-point phonons with their ground state (16 atoms, 18 k-points): 16 min on 16 vCPUs (AMD EPYC).", "Our DFT code, r²SCAN DFPT Γ-point phonons with their ground state, 2 runs (16 atoms): 49 s (18 k-points) and 1.7 min (40 k-points) on 16 vCPUs (AMD EPYC).", "Our DFT code, B3LYP single point (16 atoms, 16 k-points): 27 s on 16 vCPUs (AMD EPYC).", "Our DFT code, B3LYP DFPT permittivity and Born charges with their ground state (16 atoms, 16 k-points): 3.2 min on 16 vCPUs (AMD EPYC).", "Our DFT code, r²SCAN DFPT permittivity and Born charges with their ground state (16 atoms, 16 k-points): 1.8 min on 4 vCPUs (Intel Xeon).", "Our DFT code, r²SCAN DFPT permittivity and Born charges with their ground state (16 atoms, 40 k-points, 160-point k-mesh for the field's response in a reduced basis): 1.7 min on 16 vCPUs (Intel Xeon).", "Together these used 6.5 vCPU-hours."]}}